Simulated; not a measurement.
{"formula": "C8H6ClNO4", "space_group": "P-1", "property": "spin–orbit splittings at the band edges", "method": {"name": "r²SCAN with spin–orbit coupling", "program": "dft", "known_error": "In our tests on 11 semiconductors with no atom heavier than tellurium, r²SCAN's split-off energies were typically 5% under the measured ones (in Carrier and Wei, arXiv:cond-mat/0403409), while its gaps are usually too narrow, and its spin splittings have had only one test against measurement (Sakano et al., arXiv:1205.3005)."}, "notes": ["The bands, and so the gap, were made self-consistent with spin–orbit coupling, with no atom moved.", "The crystal has an inversion, which with time reversal keeps every level twofold, so no band's spins are split.", "Coordinates of k are in the reciprocal axes of the conventional cell.", "The remaining notes are on the crystal's structure and ground state.", "In a crystal of molecules, the gap in r²SCAN+rVV10 was typically 35 to 45% narrower than by G₀W₀ in our tests."], "structure": {"cell": {"a": 7.151, "b": 7.137, "c": 9.527, "alpha": 96.97, "beta": 95.94, "gamma": 119.22}, "sites": [["C", "2i", 0.0614, 0.3081, 0.1984], ["C", "2i", 0.1131, 0.7228, 0.9167], ["C", "2i", 0.1158, 0.8033, 0.0576], ["C", "2i", 0.2056, 0.4143, 0.4461], ["C", "2i", 0.2756, 0.6774, 0.8867], ["C", "2i", 0.2832, 0.844, 0.1663], ["C", "2i", 0.4391, 0.713, 0.9962], ["C", "2i", 0.4462, 0.7986, 0.1371], ["H", "2i", -0.008, 0.8403, 0.0832], ["H", "2i", 0.1669, 0.4784, 0.5409], ["H", "2i", 0.1885, 0.2553, 0.4518], ["H", "2i", 0.2759, 0.616, 0.7773], ["H", "2i", 0.3693, 0.529, 0.4316], ["H", "2i", 0.4337, 0.3195, 0.028], ["O", "2i", 0.0474, 0.39, 0.3273], ["O", "2i", 0.1126, 0.8777, 0.3513], ["O", "2i", 0.2008, 0.2626, 0.1777], ["O", "2i", 0.4617, 0.0978, 0.3775], ["N", "2i", 0.287, 0.9465, 0.3101], ["Cl", "2i", 0.3479, 0.1638, 0.7319]], "relaxed_in": "r²SCAN+rVV10", "starting_structure": "a measured one from the Crystallography Open Database"}, "values": {"r²SCAN_gap_without_the_coupling_eV": 3.11, "r²SCAN_gap_with_the_coupling_eV": 3.11, "valence_top_at": "zone-boundary point k = (0, 0.5, 0)", "conduction_bottom_at": "zone-boundary point k = (0.5, −0.5, 0.5)", "valence_spin_splitting_meV": 0, "valence_spin_splitting_coefficient_α_eV_Å": 0, "conduction_spin_splitting_meV": 0, "conduction_spin_splitting_coefficient_α_eV_Å": 0}, "ground_state": {"method": "r²SCAN+rVV10", "program": "dft", "energy_above_hull_meV_per_atom": 428, "magnetic_order": "none"}, "notes_on_the_results": {"notes": ["Without the coupling, neither edge is a threefold level that lies clear of the other bands, so no split-off energy is given.", "The remaining notes are on the crystal's structure and ground state.", "Its volume ends 9% smaller than in the measured structure from which it began. The calculation leaves out thermal and zero-point expansion."]}, "run_times": {"this_property": ["r²SCAN single point, 2 runs (40 atoms): 8 s (32 k-points) and 14 s (100 k-points) on 16 vCPUs (AMD EPYC).", "r²SCAN single point with band energies, 2 runs (40 atoms, 32 k-points): 11 s (bands at 52 k-points) and 19 s (bands at 106 k-points) on 16 vCPUs (AMD EPYC).", "r²SCAN+SOC single point with band energies (40 atoms, 32 k-points, with a search for the band edges over many further k-points): 27 s on 16 vCPUs (AMD EPYC).", "Together these used 21 vCPU-minutes."]}}